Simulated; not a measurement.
{"material": "amorphous Hf₀.₈Pr₀.₂O₁.₆₃N₀.₁₈ on AlGaAs₂", "family": "amorphous insulators on silicon, germanium and other cubic channels", "design": {"channel": "AlGaAs2", "host": "Hf", "guest": "Pr", "share": 0.2, "nitrogen": 0.1}, "what": "one periodic stack of amorphous Hf₀.₈Pr₀.₂O₁.₆₃N₀.₁₈ and AlGaAs₂(001), with two interfaces", "formula": "Al24Ga24Hf36Pr9As40N9O84", "method": "A stack is periodic, with two abrupt interfaces on AlGaAs₂(001), and has no native oxide, interlayer, hydrogen or fixed charge. Both of the channel's faces end in Al and Ga. The insulator has just enough extra anions to take the electrons of the faces' cut bonds. The channel is an unstrained, ordered cell of eight atoms, and not a random alloy. The insulator was melted and quenched between the faces by the learned potential PET-MAD, with every mass set to 25 u, under restraints that keep the channel whole, its back bonds free of anions, the anions apart and the film unpolarised. Then r²SCAN relaxed it for up to about eight steps at one k-point, with the channel's inner planes held, and lined up the two sides by the potentials at their atoms. The insulator's edges are medians over 6 cells of the glass alone, which PET-MAD quenched and r²SCAN relaxed. They are from PBE0 with 1/ε∞ of exact exchange, in one snapshot of PET-MAD's zero-point and 300 K vibrations. The channel's edges are HSE06's at r²SCAN's lattice, with the valence edge raised as spin–orbit coupling raises r²SCAN's. The code is our DFT code, but for the channel's lattice and spin–orbit shift and the glass's ε∞, which are VASP's.", "check_against_measurements": {"summary": "This method failed its check, against internal photoemission from one group on 12 channels and photoemission from seven groups on silicon. Between channels, a change in the insulator's conduction edge over the channel's valence edge was 0.68 eV off (root mean square), where 0.5 was allowed and predicting no change gives 0.70. A change of insulator was 0.69 eV off for electrons, against 0.64, and 0.87 for holes, against 0.92. Without silica, both were about twice as far off as predicting no change. Against internal photoemission, the conduction edges of insulators other than silica lay 0.5 eV too low on silicon, on average, and 0.5 eV too high on germanium. Barriers for holes were 0.7 eV too high on average, and Al₂O₃'s and HfO₂'s on silicon 0.9 to 2.3 eV too high. Nine of the alloy channels weren't compared, SiGe among them. The channel's gap, which the barrier for electrons subtracts, is unchecked, as are the density, the permittivity and the bonds.", "properties": {}}, "known_limit": "Where our DFT code holds a lanthanide's 4f shell in the core, it uses pslibrary's PAW files with an added f projector. That projector was set by agreement with VASP, so a repeat in VASP isn't wholly independent.", "caveats": ["The potential feels no long-range field, and it sets where the ions near the interface end up, and so the interface's dipole. Melting eight pairs again in r²SCAN moved their mean barriers by up to 0.7 eV, and the standard errors leave that out.", "A stack has a gap if r²SCAN gives it over 0.3 eV at its one k-point. The others are averaged in, and the mean is unsound if they are the majority.", "The learned potential treated Pr as La. DFT has Pr with its 4f shell in the core, so the edges leave out any 4f levels.", "By our own rule, a cell is partly crystallised if its cations' strongest Bragg peak is over half a perfect crystal's. Glassy ones have 0.15 to 0.4 of it, and some lie between.", "The hybrid's gaps of these glasses can miss those of real films by about 2 eV either way. Silica's is 9.9 eV against a measured 8.9 (Afanas'ev and Stesmans, 2000)."], "this_stack": {"electron_barrier_ev": 1.238, "hole_barrier_ev": 2.218, "r2scan_gap_at_one_k_point_ev": 2.03}, "mean_of_all_stacks": {"electron_barrier_ev": 1.237, "hole_barrier_ev": 2.22, "percent_with_a_gap": 100.0}, "partly_crystallised": false, "strongest_bragg_peak_of_the_cations": 0.261, "mean_atom_of_the_channel_faces": {"bonds_to_insulator_anions": 2.25, "bonds_to_insulator_cations": 0.0, "bonds_along_the_face": 0.0, "share_with_under_four_bonds": 0.062}, "largest_force_left_ev_angstrom": 0.446, "quench_ps": 13.8, "structure_from_learned_potential": {"lattice_angstrom": [[11.347, 0.0, 0.0], [0.0, 11.347, 0.0], [0.0, 0.0, 31.822]], "sites_fractional": [["Al", 0.9918, 0.0191, 0.4553], ["Ga", 0.2127, 0.2099, 0.4271], ["Al", 0.0107, 0.4849, 0.4622], ["Ga", 0.2273, 0.7403, 0.4344], ["Al", 0.5274, 0.9864, 0.4566], ["Ga", 0.7594, 0.3059, 0.4486], ["Al", 0.4963, 0.526, 0.4474], ["Ga", 0.7188, 0.7162, 0.45], ["As", 0.1141, 0.3789, 0.3986], ["As", 0.3859, 0.1056, 0.4059], ["As", 0.1074, 0.8863, 0.3994], ["As", 0.3728, 0.6282, 0.3978], ["As", 0.6113, 0.3874, 0.4013], ["As", 0.861, 0.1305, 0.4049], ["As", 0.6232, 0.866, 0.4029], ["As", 0.8785, 0.6155, 0.4085], ["Al", 0.9902, 0.2439, 0.3569], ["Ga", 0.2489, 0.9936, 0.3564], ["Al", 0.991, 0.746, 0.3584], ["Ga", 0.2466, 0.4949, 0.355], ["Al", 0.4989, 0.2459, 0.3583], ["Ga", 0.7499, 0.9998, 0.3586], ["Al", 0.5008, 0.7528, 0.3553], ["Ga", 0.7517, 0.5041, 0.3583], ["As", 0.1246, 0.125, 0.312], ["As", 0.3754, 0.375, 0.312], ["As", 0.1246, 0.625, 0.312], ["As", 0.3754, 0.875, 0.312], ["As", 0.6246, 0.125, 0.312], ["As", 0.8754, 0.375, 0.312], ["As", 0.6246, 0.625, 0.312], ["As", 0.8754, 0.875, 0.312], ["Al", 0.0, 0.0, 0.2674], ["Ga", 0.25, 0.25, 0.2674], ["Al", 0.0, 0.5, 0.2674], ["Ga", 0.25, 0.75, 0.2674], ["Al", 0.5, 0.0, 0.2674], ["Ga", 0.75, 0.25, 0.2674], ["Al", 0.5, 0.5, 0.2674], ["Ga", 0.75, 0.75, 0.2674], ["As", 0.1246, 0.375, 0.2229], ["As", 0.3754, 0.125, 0.2229], ["As", 0.1246, 0.875, 0.2229], ["As", 0.3754, 0.625, 0.2229], ["As", 0.6246, 0.375, 0.2229], ["As", 0.8754, 0.125, 0.2229], ["As", 0.6246, 0.875, 0.2229], ["As", 0.8754, 0.625, 0.2229], ["Al", 0.0, 0.25, 0.1783], ["Ga", 0.25, 0.0, 0.1783], ["Al", 0.0, 0.75, 0.1783], ["Ga", 0.25, 0.5, 0.1783], ["Al", 0.5, 0.25, 0.1783], ["Ga", 0.75, 0.0, 0.1783], ["Al", 0.5, 0.75, 0.1783], ["Ga", 0.75, 0.5, 0.1783], ["As", 0.1246, 0.125, 0.1337], ["As", 0.3754, 0.375, 0.1337], ["As", 0.1246, 0.625, 0.1337], ["As", 0.3754, 0.875, 0.1337], ["As", 0.6246, 0.125, 0.1337], ["As", 0.8754, 0.375, 0.1337], ["As", 0.6246, 0.625, 0.1337], ["As", 0.8754, 0.875, 0.1337], ["Al", 0.9935, 0.0091, 0.0905], ["Ga", 0.2538, 0.2459, 0.087], ["Al", 0.0048, 0.4954, 0.0868], ["Ga", 0.2594, 0.7419, 0.0883], ["Al", 0.4967, 0.0009, 0.088], ["Ga", 0.7502, 0.253, 0.0893], ["Al", 0.4953, 0.5063, 0.0869], ["Ga", 0.7535, 0.7452, 0.0891], ["As", 0.1437, 0.3783, 0.0399], ["As", 0.3701, 0.1147, 0.0377], ["As", 0.1271, 0.8806, 0.0521], ["As", 0.3911, 0.6422, 0.0349], ["As", 0.6183, 0.3715, 0.0455], ["As", 0.8821, 0.1418, 0.0431], ["As", 0.6401, 0.8875, 0.0482], ["As", 0.8709, 0.6123, 0.0412], ["Al", 0.0266, 0.2469, 0.9948], ["Ga", 0.207, 0.0103, 0.9965], ["Al", 0.0033, 0.7592, 0.01], ["Ga", 0.3135, 0.4646, 0.9964], ["Al", 0.5018, 0.2449, 0.9964], ["Ga", 0.7897, 0.9855, 0.9976], ["Al", 0.5772, 0.7901, 0.9853], ["Ga", 0.7026, 0.5166, 0.9955], ["Hf", 0.1238, 0.8599, 0.6869], ["Hf", 0.0105, 0.237, 0.5074], ["O", 0.49, 0.9513, 0.7589], ["Hf", 0.1803, 0.6399, 0.7771], ["Hf", 0.2413, 0.503, 0.518], ["O", 0.8228, 0.2086, 0.8529], ["O", 0.6477, 0.9759, 0.8761], ["O", 0.0951, 0.5138, 0.8829], ["O", 0.9277, 0.3389, 0.5557], ["Pr", 0.7774, 0.2531, 0.9232], ["O", 0.351, 0.3745, 0.8858], ["O", 0.4292, 0.8862, 0.5791], ["O", 0.4344, 0.062, 0.8859], ["O", 0.0456, 0.1561, 0.6382], ["O", 0.7313, 0.1768, 0.5744], ["Hf", 0.6417, 0.2739, 0.6195], ["Hf", 0.0128, 0.871, 0.78], ["O", 0.7374, 0.5374, 0.5594], ["Pr", 0.3953, 0.2322, 0.8387], ["Pr", 0.7293, 0.7123, 0.7512], ["Pr", 0.6123, 0.0886, 0.7261], ["O", 0.1587, 0.6996, 0.6571], ["O", 0.6645, 0.6652, 0.971], ["O", 0.6238, 0.0717, 0.4861], ["O", 0.9103, 0.8588, 0.9815], ["O", 0.9938, 0.279, 0.7954], ["O", 0.3446, 0.0261, 0.8151], ["O", 0.2321, 0.2273, 0.7972], ["O", 0.3146, 0.6491, 0.7382], ["O", 0.0572, 0.7412, 0.7332], ["Hf", 0.989, 0.1511, 0.6958], ["O", 0.2751, 0.0655, 0.5674], ["O", 0.6883, 0.8927, 0.9567], ["Pr", 0.2313, 0.905, 0.8601], ["Pr", 0.4414, 0.8084, 0.7151], ["O", 0.1555, 0.1647, 0.723], ["N", 0.0146, 0.8761, 0.6352], ["Hf", 0.0743, 0.7316, 0.6033], ["Hf", 0.4004, 0.2927, 0.6925], ["O", 0.2689, 0.4041, 0.5659], ["Hf", 0.053, 0.5165, 0.9438], ["O", 0.1098, 0.0151, 0.7986], ["O", 0.0678, 0.5016, 0.7694], ["O", 0.83, 0.1126, 0.6646], ["Hf", 0.0026, 0.9851, 0.9316], ["O", 0.4252, 0.2179, 0.5182], ["O", 0.8037, 0.335, 0.6275], ["N", 0.4291, 0.369, 0.9719], ["Hf", 0.973, 0.1333, 0.8299], ["N", 0.9904, 0.3293, 0.712], ["O", 0.4057, 0.166, 0.7346], ["Hf", 0.9012, 0.511, 0.5615], ["O", 0.9075, 0.3552, 0.4686], ["O", 0.8837, 0.9925, 0.8086], ["O", 0.2552, 0.9105, 0.7285], ["O", 0.002, 0.9705, 0.7196], ["Hf", 0.8976, 0.2035, 0.5991], ["O", 0.5832, 0.1407, 0.8075], ["O", 0.4615, 0.9007, 0.4978], ["Hf", 0.2603, 0.7521, 0.9558], ["O", 0.6646, 0.3369, 0.4995], ["O", 0.8473, 0.5398, 0.727], ["O", 0.9796, 0.3527, 0.9561], ["Hf", 0.1046, 0.0189, 0.5989], ["Hf", 0.5237, 0.7366, 0.8922], ["Hf", 0.1395, 0.3231, 0.7563], ["O", 0.9401, 0.7716, 0.5549], ["O", 0.9044, 0.6033, 0.9231], ["O", 0.9067, 0.0839, 0.5002], ["Hf", 0.521, 0.9697, 0.8223], ["O", 0.1509, 0.8659, 0.5619], ["Hf", 0.2863, 0.5373, 0.8787], ["N", 0.1212, 0.7658, 0.8166], ["O", 0.5317, 0.6596, 0.5531], ["N", 0.4615, 0.5768, 0.8978], ["O", 0.8016, 0.4474, 0.8158], ["O", 0.5855, 0.1525, 0.9606], ["O", 0.4386, 0.8254, 0.8489], ["O", 0.616, 0.5964, 0.4726], ["Hf", 0.4348, 0.509, 0.7574], ["O", 0.7042, 0.8547, 0.7034], ["O", 0.5422, 0.6473, 0.7531], ["O", 0.4886, 0.4401, 0.7042], ["Hf", 0.5128, 0.417, 0.9184], ["Pr", 0.8066, 0.9193, 0.6438], ["Hf", 0.2674, 0.0655, 0.76], ["Hf", 0.7845, 0.884, 0.8468], ["O", 0.1604, 0.6347, 0.5518], ["O", 0.0887, 0.1145, 0.976], ["O", 0.8743, 0.7626, 0.8051], ["O", 0.7052, 0.7353, 0.8825], ["O", 0.1398, 0.6121, 0.465], ["N", 0.4619, 0.8325, 0.9452], ["Pr", 0.0137, 0.5408, 0.6884], ["Hf", 0.5784, 0.8191, 0.5421], ["O", 0.9742, 0.8782, 0.4835], ["O", 0.494, 0.9744, 0.6698], ["O", 0.4117, 0.4947, 0.494], ["O", 0.0539, 0.0808, 0.8823], ["O", 0.0627, 0.1658, 0.5605], ["Pr", 0.9349, 0.5998, 0.8467], ["Hf", 0.3778, 0.2714, 0.5746], ["O", 0.9579, 0.5772, 0.5068], ["O", 0.7207, 0.8142, 0.4996], ["O", 0.118, 0.3922, 0.4963], ["O", 0.5237, 0.3898, 0.7971], ["Hf", 0.5857, 0.4994, 0.5345], ["Hf", 0.8132, 0.757, 0.9346], ["Hf", 0.5457, 0.005, 0.9271], ["O", 0.2316, 0.811, 0.4892], ["O", 0.1092, 0.1331, 0.4648], ["Hf", 0.6723, 0.3013, 0.8175], ["O", 0.6833, 0.4276, 0.9463], ["O", 0.9716, 0.5842, 0.6139], ["O", 0.6569, 0.8611, 0.8038], ["Hf", 0.0668, 0.7367, 0.5075], ["O", 0.2839, 0.3954, 0.7304], ["O", 0.3443, 0.2156, 0.6372], ["Hf", 0.5968, 0.1942, 0.528], ["Hf", 0.3091, 0.9184, 0.5348], ["O", 0.6024, 0.3042, 0.8783], ["O", 0.2325, 0.9698, 0.6438], ["O", 0.2574, 0.7173, 0.8968], ["Hf", 0.873, 0.3866, 0.7594], ["O", 0.2953, 0.5427, 0.8143], ["O", 0.9116, 0.0177, 0.5825], ["O", 0.7462, 0.2681, 0.7589], ["O", 0.2357, 0.5276, 0.9472], ["O", 0.708, 0.8899, 0.5757], ["Hf", 0.8521, 0.9189, 0.5325], ["O", 0.8528, 0.0733, 0.9484], ["N", 0.1814, 0.9096, 0.9466], ["N", 0.5365, 0.3683, 0.5783], ["Hf", 0.3986, 0.0313, 0.624], ["N", 0.9119, 0.8585, 0.8952], ["O", 0.5157, 0.1341, 0.5898], ["O", 0.093, 0.6793, 0.9747], ["O", 0.5676, 0.2311, 0.6744]]}, "structure_after_r2scan": {"lattice_angstrom": [[11.347, 0.0, 0.0], [0.0, 11.347, 0.0], [0.0, 0.0, 31.822]], "sites_fractional": [["Al", 0.9908, 0.0228, 0.4575], ["Ga", 0.2157, 0.2133, 0.4288], ["Al", 0.0112, 0.4872, 0.4615], ["Ga", 0.2285, 0.7431, 0.4355], ["Al", 0.525, 0.9903, 0.4557], ["Ga", 0.7613, 0.3056, 0.4477], ["Al", 0.4975, 0.5269, 0.447], ["Ga", 0.7173, 0.7194, 0.4507], ["As", 0.1165, 0.3794, 0.3989], ["As", 0.3845, 0.1071, 0.4056], ["As", 0.1067, 0.8879, 0.4007], ["As", 0.3725, 0.6308, 0.3982], ["As", 0.612, 0.3875, 0.4011], ["As", 0.8615, 0.1322, 0.4057], ["As", 0.6232, 0.8669, 0.4034], ["As", 0.8775, 0.6179, 0.4092], ["Al", 0.9913, 0.2445, 0.3571], ["Ga", 0.2477, 0.9938, 0.3566], ["Al", 0.9916, 0.747, 0.3588], ["Ga", 0.2479, 0.4965, 0.3551], ["Al", 0.4989, 0.2469, 0.3581], ["Ga", 0.7503, 0.0003, 0.3588], ["Al", 0.5016, 0.7535, 0.3554], ["Ga", 0.7521, 0.5051, 0.3583], ["As", 0.1246, 0.125, 0.312], ["As", 0.3754, 0.375, 0.312], ["As", 0.1246, 0.625, 0.312], ["As", 0.3754, 0.875, 0.312], ["As", 0.6246, 0.125, 0.312], ["As", 0.8754, 0.375, 0.312], ["As", 0.6246, 0.625, 0.312], ["As", 0.8754, 0.875, 0.312], ["Al", 0.0, 0.0, 0.2674], ["Ga", 0.25, 0.25, 0.2674], ["Al", 0.0, 0.5, 0.2674], ["Ga", 0.25, 0.75, 0.2674], ["Al", 0.5, 0.0, 0.2674], ["Ga", 0.75, 0.25, 0.2674], ["Al", 0.5, 0.5, 0.2674], ["Ga", 0.75, 0.75, 0.2674], ["As", 0.1246, 0.375, 0.2229], ["As", 0.3754, 0.125, 0.2229], ["As", 0.1246, 0.875, 0.2229], ["As", 0.3754, 0.625, 0.2229], ["As", 0.6246, 0.375, 0.2229], ["As", 0.8754, 0.125, 0.2229], ["As", 0.6246, 0.875, 0.2229], ["As", 0.8754, 0.625, 0.2229], ["Al", 0.0, 0.25, 0.1783], ["Ga", 0.25, 0.0, 0.1783], ["Al", 0.0, 0.75, 0.1783], ["Ga", 0.25, 0.5, 0.1783], ["Al", 0.5, 0.25, 0.1783], ["Ga", 0.75, 0.0, 0.1783], ["Al", 0.5, 0.75, 0.1783], ["Ga", 0.75, 0.5, 0.1783], ["As", 0.1246, 0.125, 0.1337], ["As", 0.3754, 0.375, 0.1337], ["As", 0.1246, 0.625, 0.1337], ["As", 0.3754, 0.875, 0.1337], ["As", 0.6246, 0.125, 0.1337], ["As", 0.8754, 0.375, 0.1337], ["As", 0.6246, 0.625, 0.1337], ["As", 0.8754, 0.875, 0.1337], ["Al", 0.9963, 0.0065, 0.0901], ["Ga", 0.256, 0.2438, 0.0873], ["Al", 0.0075, 0.4927, 0.0871], ["Ga", 0.261, 0.741, 0.0888], ["Al", 0.4991, 0.9989, 0.088], ["Ga", 0.7526, 0.2506, 0.09], ["Al", 0.4977, 0.504, 0.0872], ["Ga", 0.7545, 0.7438, 0.0895], ["As", 0.1468, 0.3775, 0.04], ["As", 0.3724, 0.1126, 0.0382], ["As", 0.1307, 0.8784, 0.0521], ["As", 0.3942, 0.6415, 0.0363], ["As", 0.6223, 0.3689, 0.0467], ["As", 0.8835, 0.1395, 0.0432], ["As", 0.6425, 0.8854, 0.0484], ["As", 0.8733, 0.6102, 0.0423], ["Al", 0.0308, 0.2427, 0.9957], ["Ga", 0.2129, 0.0062, 0.9961], ["Al", 0.0083, 0.7545, 0.0106], ["Ga", 0.319, 0.4636, 0.9975], ["Al", 0.5067, 0.2424, 0.9977], ["Ga", 0.792, 0.9825, 0.9976], ["Al", 0.5816, 0.7883, 0.9852], ["Ga", 0.7091, 0.5153, 0.9974], ["Hf", 0.1309, 0.8581, 0.6892], ["Hf", 0.0137, 0.2426, 0.5075], ["O", 0.5206, 0.9614, 0.7566], ["Hf", 0.1906, 0.6393, 0.7779], ["Hf", 0.2428, 0.5065, 0.5174], ["O", 0.8322, 0.2113, 0.8571], ["O", 0.6514, 0.9758, 0.8757], ["O", 0.1044, 0.5087, 0.8846], ["O", 0.9275, 0.3486, 0.5562], ["Pr", 0.784, 0.2507, 0.9276], ["O", 0.3602, 0.3718, 0.8876], ["O", 0.4221, 0.8882, 0.5798], ["O", 0.428, 0.061, 0.8901], ["O", 0.0083, 0.1416, 0.6414], ["O", 0.7254, 0.1758, 0.569], ["Hf", 0.628, 0.2666, 0.6165], ["Hf", 0.0253, 0.868, 0.7836], ["O", 0.7391, 0.5322, 0.5612], ["Pr", 0.4075, 0.2277, 0.8408], ["Pr", 0.7504, 0.7057, 0.7521], ["Pr", 0.616, 0.1271, 0.728], ["O", 0.1666, 0.7005, 0.6575], ["O", 0.6704, 0.6639, 0.9724], ["O", 0.6239, 0.0828, 0.4808], ["O", 0.9149, 0.8541, 0.9823], ["O", 0.9952, 0.2725, 0.7959], ["O", 0.3599, 0.0268, 0.8131], ["O", 0.2486, 0.2385, 0.7953], ["O", 0.3368, 0.6545, 0.7443], ["O", 0.0765, 0.7338, 0.7359], ["Hf", 0.9701, 0.1443, 0.7012], ["O", 0.2716, 0.0725, 0.5683], ["O", 0.6916, 0.8904, 0.9569], ["Pr", 0.2477, 0.9092, 0.8624], ["Pr", 0.4718, 0.8112, 0.7157], ["O", 0.1371, 0.1519, 0.7279], ["N", 0.0126, 0.8731, 0.6379], ["Hf", 0.0762, 0.7312, 0.6053], ["Hf", 0.3805, 0.3014, 0.6916], ["O", 0.2663, 0.4033, 0.5645], ["Hf", 0.0593, 0.5124, 0.945], ["O", 0.1223, 0.0127, 0.8026], ["O", 0.0758, 0.4966, 0.7726], ["O", 0.8007, 0.0797, 0.6922], ["Hf", 0.0085, 0.979, 0.9329], ["O", 0.4175, 0.2089, 0.5162], ["O", 0.796, 0.301, 0.6318], ["N", 0.4355, 0.3684, 0.9736], ["Hf", 0.979, 0.132, 0.8334], ["N", 0.9805, 0.3228, 0.7132], ["O", 0.3927, 0.1704, 0.7307], ["Hf", 0.9051, 0.5221, 0.5613], ["O", 0.9087, 0.3564, 0.4687], ["O", 0.8934, 0.9919, 0.8123], ["O", 0.2694, 0.9134, 0.7278], ["O", 0.0071, 0.954, 0.7242], ["Hf", 0.89, 0.2036, 0.5931], ["O", 0.5908, 0.1458, 0.8096], ["O", 0.4624, 0.9106, 0.4991], ["Hf", 0.2703, 0.7482, 0.9554], ["O", 0.6604, 0.3433, 0.4976], ["O", 0.8642, 0.5429, 0.7283], ["O", 0.982, 0.3478, 0.9568], ["Hf", 0.0969, 0.0198, 0.6015], ["Hf", 0.5287, 0.7352, 0.892], ["Hf", 0.1371, 0.3182, 0.7563], ["O", 0.9387, 0.7663, 0.5558], ["O", 0.912, 0.5988, 0.924], ["O", 0.9077, 0.0908, 0.5018], ["Hf", 0.5359, 0.9678, 0.8194], ["O", 0.1489, 0.8705, 0.5636], ["Hf", 0.2944, 0.5322, 0.8804], ["N", 0.1356, 0.761, 0.819], ["O", 0.5336, 0.6611, 0.5533], ["N", 0.4704, 0.5742, 0.8982], ["O", 0.8127, 0.4501, 0.8196], ["O", 0.5917, 0.1491, 0.9623], ["O", 0.4489, 0.8271, 0.8478], ["O", 0.617, 0.5974, 0.4723], ["Hf", 0.4527, 0.523, 0.7709], ["O", 0.6909, 0.8036, 0.6951], ["O", 0.566, 0.6471, 0.7614], ["O", 0.4647, 0.4317, 0.72], ["Hf", 0.5205, 0.4146, 0.9202], ["Pr", 0.7983, 0.9133, 0.6481], ["Hf", 0.2673, 0.0653, 0.7607], ["Hf", 0.7916, 0.8801, 0.8486], ["O", 0.1597, 0.6356, 0.5521], ["O", 0.0939, 0.1104, 0.9776], ["O", 0.887, 0.7616, 0.8068], ["O", 0.7103, 0.7337, 0.8839], ["O", 0.1424, 0.6147, 0.4657], ["N", 0.4664, 0.829, 0.9453], ["Pr", 0.0394, 0.5263, 0.6893], ["Hf", 0.5744, 0.8226, 0.5441], ["O", 0.9736, 0.8826, 0.4857], ["O", 0.4989, 0.9734, 0.6675], ["O", 0.4122, 0.4964, 0.4935], ["O", 0.0618, 0.0761, 0.8844], ["O", 0.0603, 0.1701, 0.5623], ["Pr", 0.9468, 0.5987, 0.8487], ["Hf", 0.3674, 0.2646, 0.5724], ["O", 0.957, 0.5808, 0.5053], ["O", 0.7161, 0.8183, 0.5009], ["O", 0.1191, 0.396, 0.4956], ["O", 0.5351, 0.3939, 0.8078], ["Hf", 0.5876, 0.5003, 0.5339], ["Hf", 0.8183, 0.7516, 0.9361], ["Hf", 0.5496, 0.0042, 0.9272], ["O", 0.2318, 0.8153, 0.4903], ["O", 0.1107, 0.1357, 0.4659], ["Hf", 0.6848, 0.3043, 0.8234], ["O", 0.6893, 0.4272, 0.9484], ["O", 0.9772, 0.5809, 0.6162], ["O", 0.6699, 0.8541, 0.804], ["Hf", 0.0676, 0.7393, 0.5082], ["O", 0.2308, 0.394, 0.7097], ["O", 0.3375, 0.2149, 0.6354], ["Hf", 0.5914, 0.1986, 0.5242], ["Hf", 0.3063, 0.9271, 0.5351], ["O", 0.6103, 0.2957, 0.8829], ["O", 0.2269, 0.9763, 0.645], ["O", 0.2719, 0.7162, 0.8964], ["Hf", 0.8771, 0.3914, 0.7608], ["O", 0.3067, 0.5363, 0.8157], ["O", 0.9054, 0.0148, 0.5836], ["O", 0.7425, 0.2799, 0.7619], ["O", 0.244, 0.5288, 0.9481], ["O", 0.7056, 0.8872, 0.5783], ["Hf", 0.8495, 0.9156, 0.5345], ["O", 0.8597, 0.0692, 0.9496], ["N", 0.1894, 0.9055, 0.9462], ["N", 0.5298, 0.3654, 0.575], ["Hf", 0.3947, 0.0322, 0.6253], ["N", 0.9179, 0.8523, 0.8964], ["O", 0.5129, 0.1341, 0.5894], ["O", 0.0986, 0.6751, 0.9754], ["O", 0.5537, 0.2515, 0.6723]]}, "definitions": "The barrier for holes is the channel's valence edge less the insulator's, and that for electrons is the insulator's conduction edge less the channel's. By our own rule, the glass's valence edge passes over one filled level for every 20 anions, which in oxides usually puts it 0.2 to 0.7 eV under the highest, and with nitrogen can put it further. Its conduction edge passes over up to as many empty levels that are spread over fewer than ten atoms.", "run_times": ["r²SCAN and HSE06 on the channel's crystal in our DFT code (8 atoms): 41 s on 16 vCPUs (AMD EPYC).", "melt, quench and vibrations of the glass with PET-MAD, 6 runs (98 atoms): 1,016 to 1,277 s each on 4 vCPUs (Intel Xeon).", "r²SCAN relaxation of the glass in our DFT code, 6 runs (98 atoms): 283 to 910 s each on 16 vCPUs (AMD EPYC, Intel Xeon).", "levels of the glass in our DFT code, once with HSE06 and twice with dielectric-dependent PBE0, 6 runs (98 atoms): 601 to 1,090 s each on 16 vCPUs (Intel Xeon).", "melt and quench of the insulator on the channel with PET-MAD, 10 runs (226 atoms): 621 to 1,468 s each on 16 vCPUs (AMD EPYC, Intel Xeon).", "r²SCAN relaxation of the stack in our DFT code, 10 runs (226 atoms): 269 to 1,190 s each on 16 vCPUs (AMD EPYC, Intel Xeon)."]}